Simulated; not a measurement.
{"formula": "YRhCu", "space_group": "Cmcm", "property": "optical response and colour of a metal", "method": {"name": "r²SCAN", "program": "dft", "known_error": "In our tests on 21 metals, its reflectance near 633 nm missed the measured one by 4 percentage points in the median, but by 19 to 28 in copper, TiN and AuAl₂, and in an earlier test by 38 in VN."}, "notes": ["The spectrum is that of independent particles, without local fields or spin–orbit coupling. The free electrons' damping isn't calculated, but taken as 0.1 eV. The transitions between bands are smeared by 0.1 eV, and their lifetimes, which would smooth peaks and dips, are left out.", "A reflectance is a flat surface's at normal incidence, and the colour is that of its mirror reflection in daylight. They and ε are means over polarisations. The film is free-standing and has that mean ε, and the sunlight is AM1.5G. The sphere is far smaller than the wavelength, and a value for a range is a mean over photon energy.", "r²SCAN puts the filled d bands of Cu too high, so any transitions from them begin too low, in a true metal by some tenths of an eV.", "The lowest plasmon is taken as the first energy at which ε₁ rises through zero with an ε₂ under 2, or under 5 if that zero is sharp. The strongest peak of energy loss can lie far higher. Over 8 eV ε₁ often grazes zero, so the plasmon can be many eV wide, and another zero could have counted. Its energy hasn't been tested against measurement."], "values": {"unscreened_plasma_energy_of_free_electrons_eV": 4.65, "least_unscreened_plasma_energy_over_polarisations_eV": 4.06, "polarisation_of_plasmon_and_onset": "along a", "lowest_plasmon_eV": 9.24, "interband_onset_eV": null, "reflectance_percent": {"450 nm": 54, "550 nm": 53, "633 nm": 52, "650 nm": 53}, "permittivity_at_633_nm": {"ε1": 1.1, "ε2": 18}, "interband_ε2": {"0.5 eV": 33, "0.75 eV": 29, "1 eV": 27, "1.25 eV": 24, "1.5 eV": 21, "2 eV": 18, "3 eV": 15, "5 eV": 6.2}, "colour_CIELAB": {"L*": 78, "a*": 1, "b*": -1, "C*": 1}, "sunlight_absorbed_by_an_opaque_piece_percent": 42, "daylight_through_a_10_nm_film_percent": 24, "width_of_hyperbolic_range_eV": 0.0, "absorption_of_a_small_sphere_in_water_um2_per_um3": {"400 to 700 nm": 15, "700 to 1350 nm": 5.8}, "mean_interband_ε2_from_800_to_2500_nm": 26}, "structure": {"cell": {"a": 4.152, "b": 9.631, "c": 5.341}, "sites": [["Y", "4c", 0, 0.2977, 0.25], ["Rh", "4c", 0, 0.5894, 0.25], ["Cu", "4a", 0, 0, 0]], "relaxed_in": "r²SCAN", "starting_structure": "a calculated one from the Alexandria database"}, "ground_state": {"method": "r²SCAN", "program": "dft", "energy_above_hull_meV_per_atom": 47, "magnetic_order": "none"}, "notes_on_the_results": {"notes": ["The free electrons' plasma energy is 4.65 eV (5.3 along a, 4.1 along b and 4.5 along c). The plasmon is given for light polarised along a, where the crystal conducts best. That polarisation's ε₁ first rises through zero at 2.26 eV, but with an ε₂ of 15 that is too damped to count as a plasmon. The lowest zero that is sharp, or has little loss, is the plasmon at 9.24 eV.", "For light polarised along a, the ε₂ of the transitions between bands is already over 1 at 0.3 eV, the lowest energy that is looked at, so no onset is given. A clear window, in which it stays under 1 just above the plasmon, is looked for only where the plasmon lies under 5 eV.", "At 633 nm, by axis, ε is −1.5 + 14i along a, 9.6 + 18i along b and −4.9 + 21i along c. Depending on the polarisation, it reflects 50% along a, 47% along b and 59% along c, a contrast of 12 points.", "The absorption of a small sphere of it in water has no strong, clear peak between 0.5 and 5 eV, but rises to 84 μm² per μm³ by 5 eV. The sphere's plasmon needs ε₁ near −3.5 and a small ε₂.", "From 0.79 eV to 2.77 eV, ε₁ is negative for one polarisation and positive for another, and that is the widest of several such stretches. But to count as hyperbolic it has to be larger in size than ε₂ in both, and no such range is 0.05 eV wide. Within that stretch it comes nearest at 1.50 eV, where ε is −8.9 + 17i along a, 7.4 + 14i along b and −1.1 + 35i along c."]}, "run_times": {"this_property": ["r²SCAN single point with independent-particle optics (6 atoms, 600 k-points, 300-point k-mesh for the optics, 100 bands, k·p interpolation between the k-points): 1.8 min on 4 vCPUs (AMD EPYC)."]}}